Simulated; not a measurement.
{"formula": "Tl2BiP2S7", "space_group": "C2/c", "property": "the gap and the moments in HISS, a hybrid with two range separations", "method": {"name": "a middle-range hybrid, starting from the crystal as relaxed in r²SCAN+rVV10", "program": "dft", "run_in": "HISS", "in_general": "HISS has exact exchange only at middle range (Lucero et al., 2012). Spin–orbit coupling and zero-point motion are left out. Allowing for those, in our tests it usually beat HSE06 in main-group semiconductors above 1.5 eV (tetrahedral ones mostly within 0.3), copper and silver halides, and wide-gap ionic crystals, though there it stays too narrow. Narrower gaps were too wide, and transition-metal oxides' by up to 3 eV. The DFT code gives the levels and the moments, and our own scripts find the band edges among them.", "caveats": ["Spin–orbit coupling, which is left out, may narrow this gap. In our tests on 266 insulators with bismuth, pooled over methods from PBE and r²SCAN to hybrids and G₀W₀, it took 0.45 eV off the gap in the median, and up to 1.7.", "The authors of HISS fitted its three parameters partly to the band gaps of a small set of solids, and this crystal may have been among them."]}, "notes": ["The DFT code calculated the crystal as relaxed in r²SCAN+rVV10, with no atom moved, in HISS, which has exact exchange only at middle range, on PBE: at most 36%, where two electrons are 0.8 Å apart, and none where they meet or are far apart."], "values": {"band_gap_by_HISS_in_eV": 3.07, "excess_of_the_least_direct_gap_over_the_band_gap_by_HISS_in_eV": 0.08}, "structure": {"cell": {"a": 23.042, "b": 6.69, "c": 18.422, "beta": 121.01}, "sites": [["Tl", "8f", 0.0095, 0.0288, 0.3831], ["Tl", "8f", 0.1799, 0.4966, 0.5258], ["Bi", "8f", 0.1616, 0.4525, 0.7452], ["P", "8f", 0.049, 0.4773, 0.811], ["P", "8f", 0.163, 0.0065, 0.1351], ["S", "8f", 0.0256, 0.48, 0.9006], ["S", "8f", 0.098, 0.2237, 0.8095], ["S", "8f", 0.0986, 0.2301, 0.5842], ["S", "8f", 0.1013, 0.2804, 0.308], ["S", "8f", 0.1051, 0.257, 0.1005], ["S", "8f", 0.218, 0.032, 0.765], ["S", "8f", 0.2288, 0.0124, 0.0911]], "relaxed_in": "r²SCAN+rVV10", "starting_structure": "a measured one from the Crystallography Open Database"}, "notes_on_the_results": {"notes": ["Band gap (HISS): 3.07 eV, indirect, from a point near k = (0, 0.33, 0) to a point near k = (0.31, 0, −0.38). The least direct gap is 3.16 eV, at Γ. Spin–orbit coupling, which is left out, may narrow this gap. In our tests on 266 insulators with bismuth, pooled over methods from PBE and r²SCAN to hybrids and G₀W₀, it took 0.45 eV off the gap in the median, and up to 1.7. r²SCAN+rVV10's own gap is 2.29 eV, and its least direct gap is 2.40 eV. Here k is in the reciprocal axes of the conventional cell."]}, "run_times": {"this_calculation": ["HISS single point with band energies (48 atoms, 5 k-points, bands at 10 k-points): 10 min on 32 vCPUs (AMD EPYC)."]}}